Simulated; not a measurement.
{"formula": "BaMgAsF", "space_group": "P4/nmm", "property": "point defect", "of": {"defect": "Ba on Mg's site"}, "method": {"name": "HSE06 supercell at one k-point, with the atoms held where r²SCAN left them after a search in PBEsol, and corrected for its size", "program": "VASP 6.6.1, with our DFT code for the band gap and the permittivities, and pydefect 0.10.1 for the correction", "known_error": "This sort of defect wasn't checked systematically, but donors' levels deeper than 0.1 eV were 0.3 eV from measured ones on average, and anion vacancies' 0.5 eV; it binds localised holes less deeply than our study in r²SCAN, by up to 2 eV in the widest gaps."}, "notes": ["Charges from +2 to −2 were calculated, in a supercell of 48 atoms whose images lie 9.8 Å apart. There, at one mean-value k-point, away from Γ, VASP relaxed 19 defect structures with PBEsol, and then, with r²SCAN, the best at each charge that the defect held. A relaxation stops, often at its first step in the second functional, once it is predicted to gain under 4 meV more in the first or 8 meV in the second, and that gain is counted. One that runs out of steps may have up to 50 meV left. The size correction (after Kumagai and Oba) uses a static permittivity of 13.1 to 13.7 by axis.", "An electron that might trap itself beside it wasn't sought.", "The remaining notes are on the crystal's structure and ground state.", "The gap in r²SCAN is typically 20 to 30% too narrow, by our tests."], "caution": "Some of these results are doubtful; see the notes after them.", "structure": {"origin_choice": 2, "cell": {"a": 4.397, "c": 9.608}, "sites": [["Ba", "2c", 0.25, 0.25, 0.346], ["Mg", "2a", 0.75, 0.25, 0], ["As", "2c", 0.25, 0.25, 0.8401], ["F", "2b", 0.75, 0.25, 0.5]], "relaxed_in": "r²SCAN", "starting_structure": "a calculated one, made by putting other elements into a structure from the Materials Project or the Crystallography Open Database and relaxing it with the learned potential PET-OMat"}, "values": {"stable_charges": null, "transition_levels": null}, "ground_state": {"method": "r²SCAN", "program": "our DFT code", "energy_above_hull_meV_per_atom": 0, "magnetic_order": "none"}, "notes_on_the_results": {"notes": ["VASP then ran HSE06 on four of the defect's structures and on the perfect cell, with the atoms held. Those are the states that were stable in r²SCAN or might become so, and the hybrid hasn't tested any other charge. The valence-band top is the perfect cell's highest level, moved by r²SCAN's step from its k-point to the true top, and the gap of 2.2 eV is HSE06's by our DFT code.", "Its levels in HSE06 aren't settled, since the study in r²SCAN, with self-interaction taken out, traps a hole on it, and the hybrid binds it less than that study does, and by under 0.6 eV if at all, on a structure from that study.", "Counting from the valence-band top, the study from r²SCAN's energies, in the same gap, has (+1/0) at 0.31 eV. That study's energy at a charge of +1 isn't plain r²SCAN's, whose self-interaction tends to spread a carrier. The trapped hole's energy is taken from its orbital, as calculated in the same structure without that carrier.", "These further numbers aren't settled. A state at a charge of +1 isn't counted, since some of the charge is in a band. If it is counted, then by HSE06's own states, at +2, +1, 0 and −1, (+1/0) lies 0.03 eV inside the valence band, and (+2/0) lies 0.02 eV above the valence-band top. The energy of so spread a hole depends on the cell. At its one k-point, the perfect crystal's highest filled level lies 0.11 eV below the valence-band top, and the hole gains up to 0.12 eV by exchange with itself."]}, "run_times": {"this_property": ["Our DFT code, r²SCAN single point (8 atoms, 64 k-points): 8 s on 4 vCPUs (AMD EPYC).", "Our DFT code, HSE06 single point (8 atoms, 64 k-points): 23 s on 16 vCPUs (AMD EPYC).", "Our DFT code, r²SCAN single point with band energies (8 atoms, 147 k-points, bands at 4 k-points): 8 s on 4 vCPUs (AMD EPYC).", "Our DFT code, r²SCAN DFPT Γ-point phonons, permittivity and Born charges with their ground state (8 atoms, 72 k-points, further k-points of its own for the field's response): 32 s on 16 vCPUs (AMD EPYC).", "pydefect, finite-size charge corrections, 26 runs: 2 to 6 s each on 4 vCPUs, summing to 72 s.", "Its runs, timed or not, include those on the perfect crystal, and the semilocal search for the defect's structures."]}}